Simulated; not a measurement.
{"material": "amorphous Al₂Si₂O₇ on Ge", "family": "amorphous insulators on silicon, germanium and other cubic channels", "design": {"channel": "Ge", "host": "Al", "guest": "Si", "share": 0.5, "nitrogen": 0}, "what": "one periodic stack of amorphous Al₂Si₂O₇ and Ge(001), with two interfaces", "formula": "Al26Ge88O107Si26", "method": "A stack is periodic, with two abrupt interfaces on Ge(001), and has no native oxide, interlayer, hydrogen or fixed charge. The insulator has just enough extra anions to take the electrons of the faces' cut bonds. The insulator was melted and quenched between the faces by the learned potential PET-MAD, with every mass set to 25 u, under restraints that keep the channel whole, its back bonds free of anions, the anions apart and the film unpolarised. Then r²SCAN relaxed it for up to about eight steps at one k-point, with the channel's inner planes held, and lined up the two sides by the potentials at their atoms. The insulator's edges are medians over 6 cells of the glass alone, which PET-MAD quenched and r²SCAN relaxed. They are from PBE0 with 1/ε∞ of exact exchange, in one snapshot of PET-MAD's zero-point and 300 K vibrations. The channel's edges are HSE06's at r²SCAN's lattice, with the valence edge raised as spin–orbit coupling raises r²SCAN's. The code is our DFT code, but for the channel's lattice and spin–orbit shift and the glass's ε∞, which are VASP's.", "check_against_measurements": {"summary": "This method failed its check, against internal photoemission from one group on 12 channels and photoemission from seven groups on silicon. Between channels, a change in the insulator's conduction edge over the channel's valence edge was 0.68 eV off (root mean square), where 0.5 was allowed and predicting no change gives 0.70. A change of insulator was 0.69 eV off for electrons, against 0.64, and 0.87 for holes, against 0.92. Without silica, both were about twice as far off as predicting no change. Against internal photoemission, the conduction edges of insulators other than silica lay 0.5 eV too low on silicon, on average, and 0.5 eV too high on germanium. Barriers for holes were 0.7 eV too high on average, and Al₂O₃'s and HfO₂'s on silicon 0.9 to 2.3 eV too high. Nine of the alloy channels weren't compared, SiGe among them. The channel's gap, which the barrier for electrons subtracts, is unchecked, as are the density, the permittivity and the bonds.", "properties": {}}, "caveats": ["The potential feels no long-range field, and it sets where the ions near the interface end up, and so the interface's dipole. Melting eight pairs again in r²SCAN moved their mean barriers by up to 0.7 eV, and the standard errors leave that out.", "A stack has a gap if r²SCAN gives it over 0.3 eV at its one k-point. The others are averaged in, and the mean is unsound if they are the majority.", "By our own rule, a cell is partly crystallised if its cations' strongest Bragg peak is over half a perfect crystal's. Glassy ones have 0.15 to 0.4 of it, and some lie between.", "The hybrid's gaps of these glasses can miss those of real films by about 2 eV either way. Silica's is 9.9 eV against a measured 8.9 (Afanas'ev and Stesmans, 2000)."], "against_photoemission": "This very pair wasn't compared. In the check's Al₂O₃ on Ge, the insulator's conduction edge over the channel's valence edge is 0.58 eV above one group's measured value, and the barrier for holes is 0.48 eV above what follows from that group's gap of the insulator. This design may miss by another amount.", "this_stack": {"electron_barrier_ev": 4.826, "hole_barrier_ev": 3.11, "r2scan_gap_at_one_k_point_ev": 0.158}, "mean_of_all_stacks": {"electron_barrier_ev": 4.314, "hole_barrier_ev": 3.623, "percent_with_a_gap": 60.0}, "partly_crystallised": false, "strongest_bragg_peak_of_the_cations": 0.155, "mean_atom_of_the_channel_faces": {"bonds_to_insulator_anions": 1.875, "bonds_to_insulator_cations": 0.062, "bonds_along_the_face": 0.125, "share_with_under_four_bonds": 0.062}, "largest_force_left_ev_angstrom": 0.068, "quench_ps": 13.8, "structure_from_learned_potential": {"lattice_angstrom": [[11.361, 0.0, 0.0], [0.0, 11.361, 0.0], [0.0, 0.0, 33.58]], "sites_fractional": [["Ge", 0.0018, 0.0138, 0.4248], ["Ge", 0.3104, 0.2895, 0.4203], ["Ge", 0.016, 0.5234, 0.4294], ["Ge", 0.2247, 0.739, 0.4216], ["Ge", 0.5642, 0.0378, 0.4254], ["Ge", 0.7028, 0.2196, 0.4121], ["Ge", 0.507, 0.5038, 0.4117], ["Ge", 0.7206, 0.6991, 0.4319], ["Ge", 0.1327, 0.3798, 0.3861], ["Ge", 0.3946, 0.1224, 0.3809], ["Ge", 0.1144, 0.8786, 0.3807], ["Ge", 0.3725, 0.637, 0.379], ["Ge", 0.6222, 0.373, 0.3707], ["Ge", 0.8766, 0.1318, 0.3796], ["Ge", 0.638, 0.868, 0.3859], ["Ge", 0.8723, 0.6206, 0.3841], ["Ge", 0.0069, 0.2577, 0.3403], ["Ge", 0.2509, 0.0029, 0.3409], ["Ge", 0.9938, 0.7485, 0.3396], ["Ge", 0.2489, 0.5031, 0.3394], ["Ge", 0.4949, 0.2469, 0.3338], ["Ge", 0.7552, 0.9959, 0.3396], ["Ge", 0.5044, 0.7587, 0.3397], ["Ge", 0.7567, 0.5026, 0.3374], ["Ge", 0.125, 0.125, 0.296], ["Ge", 0.375, 0.375, 0.296], ["Ge", 0.125, 0.625, 0.296], ["Ge", 0.375, 0.875, 0.296], ["Ge", 0.625, 0.125, 0.296], ["Ge", 0.875, 0.375, 0.296], ["Ge", 0.625, 0.625, 0.296], ["Ge", 0.875, 0.875, 0.296], ["Ge", 0.0, 0.0, 0.2537], ["Ge", 0.25, 0.25, 0.2537], ["Ge", 0.0, 0.5, 0.2537], ["Ge", 0.25, 0.75, 0.2537], ["Ge", 0.5, 0.0, 0.2537], ["Ge", 0.75, 0.25, 0.2537], ["Ge", 0.5, 0.5, 0.2537], ["Ge", 0.75, 0.75, 0.2537], ["Ge", 0.125, 0.375, 0.2114], ["Ge", 0.375, 0.125, 0.2114], ["Ge", 0.125, 0.875, 0.2114], ["Ge", 0.375, 0.625, 0.2114], ["Ge", 0.625, 0.375, 0.2114], ["Ge", 0.875, 0.125, 0.2114], ["Ge", 0.625, 0.875, 0.2114], ["Ge", 0.875, 0.625, 0.2114], ["Ge", 0.0, 0.25, 0.1692], ["Ge", 0.25, 0.0, 0.1692], ["Ge", 0.0, 0.75, 0.1692], ["Ge", 0.25, 0.5, 0.1692], ["Ge", 0.5, 0.25, 0.1692], ["Ge", 0.75, 0.0, 0.1692], ["Ge", 0.5, 0.75, 0.1692], ["Ge", 0.75, 0.5, 0.1692], ["Ge", 0.125, 0.125, 0.1269], ["Ge", 0.375, 0.375, 0.1269], ["Ge", 0.125, 0.625, 0.1269], ["Ge", 0.375, 0.875, 0.1269], ["Ge", 0.625, 0.125, 0.1269], ["Ge", 0.875, 0.375, 0.1269], ["Ge", 0.625, 0.625, 0.1269], ["Ge", 0.875, 0.875, 0.1269], ["Ge", 0.0029, 0.9963, 0.0819], ["Ge", 0.2562, 0.2436, 0.083], ["Ge", 0.0065, 0.4963, 0.086], ["Ge", 0.2508, 0.748, 0.0851], ["Ge", 0.5079, 0.9902, 0.0839], ["Ge", 0.7536, 0.2487, 0.0843], ["Ge", 0.5053, 0.4955, 0.083], ["Ge", 0.7536, 0.7482, 0.0824], ["Ge", 0.1308, 0.3735, 0.0435], ["Ge", 0.386, 0.1148, 0.042], ["Ge", 0.1355, 0.8717, 0.0398], ["Ge", 0.3703, 0.6163, 0.0441], ["Ge", 0.6393, 0.3777, 0.0397], ["Ge", 0.8723, 0.12, 0.0414], ["Ge", 0.6279, 0.865, 0.0377], ["Ge", 0.8898, 0.6237, 0.0435], ["Ge", 0.983, 0.269, 0.0044], ["Ge", 0.2848, 0.9704, 0.9979], ["Ge", 0.0392, 0.7166, 0.9987], ["Ge", 0.2493, 0.4973, 0.9967], ["Ge", 0.5379, 0.2194, 0.0031], ["Ge", 0.7393, 0.0089, 0.9961], ["Ge", 0.4777, 0.7463, 0.9997], ["Ge", 0.7906, 0.4897, 0.9979], ["Al", 0.9805, 0.2834, 0.5378], ["O", 0.5504, 0.8323, 0.7321], ["Si", 0.374, 0.7863, 0.6298], ["O", 0.3328, 0.7263, 0.7292], ["O", 0.4594, 0.7545, 0.8855], ["Al", 0.0941, 0.7014, 0.9064], ["O", 0.3625, 0.9191, 0.5236], ["O", 0.3256, 0.074, 0.5984], ["O", 0.783, 0.7256, 0.4775], ["Al", 0.1805, 0.6937, 0.7263], ["Si", 0.1444, 0.0695, 0.6813], ["Al", 0.388, 0.6187, 0.8091], ["Al", 0.8774, 0.6494, 0.9237], ["O", 0.9973, 0.5778, 0.8989], ["Al", 0.1892, 0.3156, 0.6525], ["O", 0.0964, 0.9519, 0.8022], ["O", 0.8413, 0.0061, 0.6059], ["O", 0.7402, 0.9966, 0.8772], ["O", 0.4705, 0.8623, 0.6542], ["O", 0.9715, 0.6884, 0.5376], ["Si", 0.1154, 0.8319, 0.647], ["O", 0.791, 0.3116, 0.7777], ["O", 0.4144, 0.3995, 0.4361], ["O", 0.6067, 0.5728, 0.8928], ["O", 0.4531, 0.9989, 0.4581], ["O", 0.8366, 0.2259, 0.6371], ["Al", 0.8269, 0.7435, 0.5272], ["O", 0.2579, 0.811, 0.4655], ["O", 0.0665, 0.353, 0.8893], ["Al", 0.9029, 0.2066, 0.7592], ["Si", 0.4931, 0.727, 0.5472], ["Si", 0.7047, 0.6217, 0.5823], ["O", 0.6775, 0.9564, 0.6742], ["Si", 0.4283, 0.5514, 0.6682], ["O", 0.2836, 0.051, 0.6745], ["O", 0.2419, 0.7173, 0.908], ["Si", 0.7578, 0.2674, 0.4973], ["O", 0.8887, 0.8588, 0.8131], ["O", 0.8633, 0.3994, 0.8485], ["Si", 0.3252, 0.7925, 0.8783], ["Al", 0.7562, 0.8864, 0.9109], ["O", 0.0237, 0.4262, 0.5549], ["Al", 0.0322, 0.5759, 0.7779], ["O", 0.0395, 0.258, 0.7754], ["O", 0.8094, 0.9418, 0.9564], ["O", 0.2181, 0.1069, 0.525], ["O", 0.7077, 0.5835, 0.6271], ["O", 0.4696, 0.3022, 0.9661], ["Si", 0.5549, 0.6904, 0.9145], ["O", 0.6099, 0.9394, 0.5984], ["Al", 0.1522, 0.814, 0.8142], ["Si", 0.7999, 0.9966, 0.4907], ["Si", 0.1455, 0.2441, 0.7447], ["O", 0.1323, 0.6246, 0.438], ["Al", 0.7504, 0.9113, 0.5821], ["O", 0.756, 0.7189, 0.6968], ["O", 0.3422, 0.2532, 0.6486], ["O", 0.7837, 0.5762, 0.9547], ["O", 0.1152, 0.7388, 0.6824], ["O", 0.4986, 0.6542, 0.9579], ["O", 0.2728, 0.241, 0.4672], ["O", 0.9518, 0.5112, 0.4751], ["O", 0.1593, 0.1606, 0.8943], ["O", 0.4229, 0.7765, 0.5853], ["O", 0.3839, 0.6913, 0.5172], ["O", 0.1667, 0.3309, 0.7054], ["Si", 0.5768, 0.2017, 0.5543], ["Al", 0.9559, 0.2781, 0.662], ["Al", 0.8272, 0.4148, 0.7343], ["O", 0.0561, 0.2484, 0.4954], ["Si", 0.8161, 0.1117, 0.8671], ["Si", 0.3669, 0.1124, 0.6417], ["O", 0.5729, 0.8237, 0.5243], ["O", 0.2235, 0.0149, 0.9541], ["O", 0.3979, 0.1506, 0.9088], ["O", 0.2945, 0.7487, 0.8306], ["O", 0.4986, 0.0866, 0.537], ["Al", 0.6784, 0.8403, 0.7058], ["O", 0.2875, 0.347, 0.9227], ["O", 0.932, 0.0722, 0.8413], ["O", 0.992, 0.744, 0.9474], ["O", 0.5046, 0.0896, 0.6485], ["Al", 0.3408, 0.0552, 0.5488], ["O", 0.8838, 0.3734, 0.9825], ["O", 0.093, 0.1823, 0.6555], ["Al", 0.0147, 0.215, 0.9141], ["O", 0.2477, 0.8488, 0.6291], ["O", 0.1093, 0.7229, 0.7748], ["O", 0.9118, 0.5182, 0.7554], ["O", 0.7243, 0.4579, 0.7012], ["O", 0.3551, 0.6571, 0.6479], ["O", 0.8192, 0.1361, 0.4982], ["Al", 0.9898, 0.4773, 0.8565], ["Si", 0.0797, 0.7241, 0.5685], ["O", 0.8137, 0.9113, 0.5296], ["O", 0.6244, 0.2657, 0.5133], ["O", 0.8462, 0.3528, 0.5209], ["O", 0.1404, 0.6059, 0.9823], ["O", 0.7553, 0.3103, 0.4512], ["O", 0.9323, 0.6249, 0.8251], ["Si", 0.2015, 0.3003, 0.8874], ["Si", 0.5463, 0.4681, 0.8653], ["O", 0.4815, 0.4687, 0.6343], ["Al", 0.5187, 0.956, 0.5042], ["Al", 0.1092, 0.4644, 0.5972], ["O", 0.0468, 0.3907, 0.6394], ["O", 0.5095, 0.356, 0.8927], ["O", 0.3887, 0.863, 0.9813], ["Si", 0.7568, 0.3377, 0.8259], ["O", 0.2544, 0.3115, 0.7675], ["Al", 0.9165, 0.5061, 0.5258], ["O", 0.0381, 0.8059, 0.6063], ["O", 0.5286, 0.6215, 0.6966], ["O", 0.606, 0.5922, 0.4405], ["Si", 0.57, 0.9633, 0.6434], ["Si", 0.9231, 0.7544, 0.8433], ["O", 0.9413, 0.1801, 0.5709], ["Al", 0.6959, 0.5893, 0.6797], ["O", 0.062, 0.7804, 0.8596], ["O", 0.1362, 0.5469, 0.7349], ["O", 0.9041, 0.2842, 0.7122], ["O", 0.6514, 0.7872, 0.9245], ["O", 0.2703, 0.3158, 0.8474], ["O", 0.3477, 0.4735, 0.6961], ["O", 0.8962, 0.9517, 0.4578], ["O", 0.7615, 0.7568, 0.577], ["O", 0.6989, 0.1661, 0.5763], ["O", 0.1378, 0.1099, 0.7279], ["Si", 0.2896, 0.7991, 0.5124], ["O", 0.8745, 0.1739, 0.9054], ["O", 0.6383, 0.4171, 0.8319], ["Si", 0.4739, 0.7147, 0.7353], ["O", 0.8994, 0.0542, 0.7659], ["O", 0.4835, 0.281, 0.5774], ["O", 0.4302, 0.5284, 0.8478], ["O", 0.7884, 0.5691, 0.5464], ["O", 0.6351, 0.1177, 0.9793], ["O", 0.1, 0.483, 0.8185], ["O", 0.2456, 0.3937, 0.6072], ["O", 0.5746, 0.6192, 0.5618], ["O", 0.1752, 0.7917, 0.5402], ["O", 0.6632, 0.987, 0.4756], ["Al", 0.4011, 0.3581, 0.612], ["Al", 0.2765, 0.0563, 0.9076], ["Si", 0.1649, 0.1648, 0.4861], ["O", 0.8454, 0.7619, 0.886], ["Si", 0.4203, 0.2851, 0.9211], ["Si", 0.9581, 0.9865, 0.8035], ["O", 0.4999, 0.6604, 0.7783], ["O", 0.3086, 0.5138, 0.7823], ["O", 0.0531, 0.2119, 0.9636], ["O", 0.1349, 0.6095, 0.5881], ["Al", 0.2333, 0.4061, 0.8095], ["O", 0.0728, 0.9562, 0.6672], ["Al", 0.2542, 0.4482, 0.7344], ["O", 0.2957, 0.9304, 0.8785], ["O", 0.1222, 0.0716, 0.4507], ["O", 0.7358, 0.2047, 0.8424], ["Si", 0.8306, 0.1447, 0.5985]]}, "structure_after_r2scan": {"lattice_angstrom": [[11.361, 0.0, 0.0], [0.0, 11.361, 0.0], [0.0, 0.0, 33.58]], "sites_fractional": [["Ge", 0.9948, 0.0174, 0.4267], ["Ge", 0.3049, 0.2949, 0.4239], ["Ge", 0.0084, 0.5236, 0.4316], ["Ge", 0.2155, 0.7372, 0.4226], ["Ge", 0.572, 0.0382, 0.4295], ["Ge", 0.7003, 0.2224, 0.4127], ["Ge", 0.5025, 0.504, 0.4127], ["Ge", 0.7136, 0.7009, 0.4325], ["Ge", 0.1274, 0.38, 0.3851], ["Ge", 0.3805, 0.125, 0.3825], ["Ge", 0.1074, 0.879, 0.3826], ["Ge", 0.3687, 0.6389, 0.3808], ["Ge", 0.6162, 0.3724, 0.3714], ["Ge", 0.8728, 0.1333, 0.381], ["Ge", 0.6303, 0.8719, 0.3844], ["Ge", 0.8677, 0.6207, 0.3837], ["Ge", 0.0042, 0.2548, 0.34], ["Ge", 0.2467, 0.0002, 0.3413], ["Ge", 0.9925, 0.748, 0.3396], ["Ge", 0.2488, 0.5032, 0.3397], ["Ge", 0.4902, 0.2426, 0.3348], ["Ge", 0.7544, 0.9965, 0.3396], ["Ge", 0.5014, 0.7557, 0.3394], ["Ge", 0.7528, 0.4996, 0.3374], ["Ge", 0.125, 0.125, 0.296], ["Ge", 0.375, 0.375, 0.296], ["Ge", 0.125, 0.625, 0.296], ["Ge", 0.375, 0.875, 0.296], ["Ge", 0.625, 0.125, 0.296], ["Ge", 0.875, 0.375, 0.296], ["Ge", 0.625, 0.625, 0.296], ["Ge", 0.875, 0.875, 0.296], ["Ge", 0.0, 0.0, 0.2537], ["Ge", 0.25, 0.25, 0.2537], ["Ge", 0.0, 0.5, 0.2537], ["Ge", 0.25, 0.75, 0.2537], ["Ge", 0.5, 0.0, 0.2537], ["Ge", 0.75, 0.25, 0.2537], ["Ge", 0.5, 0.5, 0.2537], ["Ge", 0.75, 0.75, 0.2537], ["Ge", 0.125, 0.375, 0.2114], ["Ge", 0.375, 0.125, 0.2114], ["Ge", 0.125, 0.875, 0.2114], ["Ge", 0.375, 0.625, 0.2114], ["Ge", 0.625, 0.375, 0.2114], ["Ge", 0.875, 0.125, 0.2114], ["Ge", 0.625, 0.875, 0.2114], ["Ge", 0.875, 0.625, 0.2114], ["Ge", 0.0, 0.25, 0.1692], ["Ge", 0.25, 0.0, 0.1692], ["Ge", 0.0, 0.75, 0.1692], ["Ge", 0.25, 0.5, 0.1692], ["Ge", 0.5, 0.25, 0.1692], ["Ge", 0.75, 0.0, 0.1692], ["Ge", 0.5, 0.75, 0.1692], ["Ge", 0.75, 0.5, 0.1692], ["Ge", 0.125, 0.125, 0.1269], ["Ge", 0.375, 0.375, 0.1269], ["Ge", 0.125, 0.625, 0.1269], ["Ge", 0.375, 0.875, 0.1269], ["Ge", 0.625, 0.125, 0.1269], ["Ge", 0.875, 0.375, 0.1269], ["Ge", 0.625, 0.625, 0.1269], ["Ge", 0.875, 0.875, 0.1269], ["Ge", 0.0006, 0.9984, 0.0829], ["Ge", 0.2573, 0.2423, 0.0845], ["Ge", 0.0044, 0.4991, 0.086], ["Ge", 0.2465, 0.7506, 0.0852], ["Ge", 0.5048, 0.9915, 0.0843], ["Ge", 0.7512, 0.2509, 0.0846], ["Ge", 0.5063, 0.4939, 0.0842], ["Ge", 0.7515, 0.7498, 0.0836], ["Ge", 0.1217, 0.3606, 0.0448], ["Ge", 0.3826, 0.1156, 0.0421], ["Ge", 0.1305, 0.876, 0.0397], ["Ge", 0.3805, 0.6251, 0.0461], ["Ge", 0.6347, 0.3769, 0.0394], ["Ge", 0.8679, 0.1201, 0.0421], ["Ge", 0.6267, 0.8678, 0.0387], ["Ge", 0.8828, 0.6249, 0.0439], ["Ge", 0.973, 0.2661, 0.0034], ["Ge", 0.2794, 0.9743, 0.9987], ["Ge", 0.0276, 0.7239, 0.0004], ["Ge", 0.2285, 0.5158, 0.0127], ["Ge", 0.5318, 0.2205, 0.0037], ["Ge", 0.7338, 0.0116, 0.9971], ["Ge", 0.4779, 0.7549, 0.9994], ["Ge", 0.7842, 0.4905, 0.9992], ["Al", 0.9585, 0.2925, 0.5392], ["O", 0.5326, 0.8297, 0.7315], ["Si", 0.3513, 0.7919, 0.6295], ["O", 0.3138, 0.7251, 0.7292], ["O", 0.4475, 0.7581, 0.8869], ["Al", 0.0831, 0.703, 0.906], ["O", 0.3374, 0.9286, 0.522], ["O", 0.3075, 0.0697, 0.5995], ["O", 0.773, 0.7349, 0.4778], ["Al", 0.1615, 0.6944, 0.7272], ["Si", 0.1196, 0.0728, 0.6819], ["Al", 0.3722, 0.6175, 0.8092], ["Al", 0.868, 0.649, 0.925], ["O", 0.9872, 0.5783, 0.9001], ["Al", 0.1663, 0.3195, 0.6535], ["O", 0.0823, 0.9546, 0.8042], ["O", 0.8189, 0.0148, 0.6071], ["O", 0.7273, 0.9991, 0.8802], ["O", 0.4487, 0.8664, 0.654], ["O", 0.9496, 0.6908, 0.5401], ["Si", 0.0913, 0.834, 0.6489], ["O", 0.774, 0.3145, 0.7797], ["O", 0.4117, 0.4006, 0.4387], ["O", 0.5955, 0.5766, 0.8938], ["O", 0.4449, 0.0082, 0.4568], ["O", 0.8126, 0.2342, 0.6386], ["Al", 0.8056, 0.7481, 0.5288], ["O", 0.2263, 0.8156, 0.4669], ["O", 0.0543, 0.3538, 0.8902], ["Al", 0.8847, 0.2096, 0.7609], ["Si", 0.4674, 0.7346, 0.5474], ["Si", 0.6801, 0.6267, 0.5822], ["O", 0.6558, 0.9585, 0.6737], ["Si", 0.4066, 0.553, 0.6673], ["O", 0.2589, 0.0541, 0.6754], ["O", 0.2305, 0.718, 0.9092], ["Si", 0.7379, 0.2744, 0.4987], ["O", 0.8742, 0.8626, 0.8157], ["O", 0.8486, 0.4002, 0.851], ["Si", 0.3129, 0.7931, 0.8788], ["Al", 0.746, 0.8866, 0.9126], ["O", 0.0003, 0.4346, 0.5569], ["Al", 0.0154, 0.5769, 0.7789], ["O", 0.0214, 0.2601, 0.7776], ["O", 0.803, 0.9388, 0.9584], ["O", 0.1993, 0.1209, 0.5271], ["O", 0.6875, 0.5781, 0.6257], ["O", 0.4562, 0.303, 0.9683], ["Si", 0.5433, 0.6935, 0.9153], ["O", 0.5875, 0.9479, 0.5981], ["Al", 0.1387, 0.8161, 0.8148], ["Si", 0.7884, 0.0024, 0.4926], ["Si", 0.1248, 0.2452, 0.7458], ["O", 0.1363, 0.6105, 0.437], ["Al", 0.7296, 0.9176, 0.584], ["O", 0.7344, 0.719, 0.6933], ["O", 0.3178, 0.2546, 0.6485], ["O", 0.7739, 0.5787, 0.9566], ["O", 0.0919, 0.7409, 0.6844], ["O", 0.4874, 0.6563, 0.959], ["O", 0.2541, 0.2592, 0.4705], ["O", 0.9405, 0.5213, 0.4768], ["O", 0.1498, 0.1622, 0.8947], ["O", 0.3965, 0.7906, 0.5843], ["O", 0.3576, 0.6982, 0.5176], ["O", 0.1464, 0.3323, 0.7067], ["Si", 0.5547, 0.2075, 0.5546], ["Al", 0.933, 0.284, 0.6634], ["Al", 0.8079, 0.4182, 0.736], ["O", 0.0344, 0.2567, 0.4967], ["Si", 0.8036, 0.1137, 0.8699], ["Si", 0.3438, 0.1137, 0.6428], ["O", 0.548, 0.8278, 0.5231], ["O", 0.2159, 0.0169, 0.9551], ["O", 0.3878, 0.1531, 0.9105], ["O", 0.2802, 0.7485, 0.8315], ["O", 0.4785, 0.091, 0.5371], ["Al", 0.6567, 0.839, 0.7037], ["O", 0.2742, 0.3481, 0.9251], ["O", 0.9214, 0.0736, 0.845], ["O", 0.9852, 0.742, 0.9488], ["O", 0.4817, 0.0939, 0.6505], ["Al", 0.3203, 0.062, 0.5497], ["O", 0.882, 0.3788, 0.9837], ["O", 0.0686, 0.1864, 0.6564], ["Al", 0.0043, 0.2148, 0.9135], ["O", 0.2233, 0.8505, 0.6311], ["O", 0.0925, 0.7244, 0.7762], ["O", 0.8929, 0.52, 0.7578], ["O", 0.7064, 0.4602, 0.7023], ["O", 0.339, 0.6598, 0.6457], ["O", 0.7977, 0.1425, 0.5004], ["Al", 0.9748, 0.4798, 0.8571], ["Si", 0.0583, 0.729, 0.5707], ["O", 0.7945, 0.9161, 0.5314], ["O", 0.6033, 0.2716, 0.5138], ["O", 0.8247, 0.3624, 0.522], ["O", 0.1331, 0.6105, 0.9878], ["O", 0.7398, 0.3161, 0.4526], ["O", 0.9168, 0.6262, 0.8273], ["Si", 0.1902, 0.3033, 0.8888], ["Si", 0.5326, 0.4718, 0.8667], ["O", 0.4605, 0.4674, 0.6344], ["Al", 0.4945, 0.9614, 0.5048], ["Al", 0.0873, 0.4705, 0.599], ["O", 0.0246, 0.3968, 0.6412], ["O", 0.4962, 0.3632, 0.8957], ["O", 0.3851, 0.8686, 0.9827], ["Si", 0.7426, 0.3391, 0.8278], ["O", 0.2358, 0.3098, 0.7683], ["Al", 0.8966, 0.5166, 0.5272], ["O", 0.0127, 0.8082, 0.6084], ["O", 0.5077, 0.6193, 0.6962], ["O", 0.6025, 0.5925, 0.4414], ["Si", 0.5472, 0.9684, 0.6434], ["Si", 0.9091, 0.7564, 0.8448], ["O", 0.9175, 0.1897, 0.5721], ["Al", 0.6757, 0.5872, 0.6784], ["O", 0.0489, 0.7819, 0.8604], ["O", 0.1178, 0.5477, 0.7365], ["O", 0.8856, 0.2878, 0.7141], ["O", 0.6381, 0.7911, 0.9269], ["O", 0.2601, 0.3222, 0.8491], ["O", 0.3205, 0.4781, 0.6945], ["O", 0.8895, 0.9615, 0.4613], ["O", 0.7367, 0.7626, 0.5784], ["O", 0.6755, 0.1752, 0.5776], ["O", 0.1125, 0.112, 0.7286], ["Si", 0.2636, 0.8065, 0.5134], ["O", 0.8614, 0.1749, 0.9087], ["O", 0.624, 0.4181, 0.834], ["Si", 0.4552, 0.7128, 0.7349], ["O", 0.8816, 0.0583, 0.7695], ["O", 0.4569, 0.2834, 0.5768], ["O", 0.4177, 0.5331, 0.8489], ["O", 0.7626, 0.5797, 0.5446], ["O", 0.6282, 0.118, 0.9802], ["O", 0.0846, 0.4841, 0.8194], ["O", 0.2222, 0.3974, 0.6079], ["O", 0.5479, 0.6276, 0.5633], ["O", 0.1511, 0.8004, 0.5422], ["O", 0.6527, 0.9866, 0.4758], ["Al", 0.3766, 0.3595, 0.6123], ["Al", 0.2668, 0.0583, 0.908], ["Si", 0.1469, 0.1776, 0.4878], ["O", 0.8345, 0.7631, 0.8884], ["Si", 0.4076, 0.288, 0.9229], ["Si", 0.9442, 0.99, 0.8061], ["O", 0.4824, 0.6586, 0.7779], ["O", 0.2929, 0.5116, 0.7829], ["O", 0.0459, 0.2115, 0.9631], ["O", 0.1165, 0.6151, 0.5897], ["Al", 0.2164, 0.4048, 0.8101], ["O", 0.0478, 0.9586, 0.6687], ["Al", 0.2354, 0.4486, 0.7348], ["O", 0.283, 0.9309, 0.8796], ["O", 0.1132, 0.085, 0.4513], ["O", 0.7237, 0.2065, 0.8451], ["Si", 0.8072, 0.1536, 0.5998]]}, "definitions": "The barrier for holes is the channel's valence edge less the insulator's, and that for electrons is the insulator's conduction edge less the channel's. By our own rule, the glass's valence edge passes over one filled level for every 20 anions, which in oxides usually puts it 0.2 to 0.7 eV under the highest, and with nitrogen can put it further. Its conduction edge passes over up to as many empty levels that are spread over fewer than ten atoms.", "run_times": ["r²SCAN and HSE06 on the channel's crystal in our DFT code (8 atoms): 44 s on 16 vCPUs (Intel Xeon).", "melt, quench and vibrations of the glass with PET-MAD, 6 runs (121 atoms): 1,973 to 2,787 s each on 4 vCPUs (AMD EPYC).", "r²SCAN relaxation of the glass in our DFT code, 6 runs (121 atoms): 88 to 274 s each on 16 vCPUs (AMD EPYC).", "levels of the glass in our DFT code, once with HSE06 and twice with dielectric-dependent PBE0, 6 runs (121 atoms): 221 to 248 s each on 16 vCPUs (AMD EPYC).", "melt and quench of the insulator on the channel with PET-MAD, 10 runs (247 atoms): 1,041 to 1,520 s each on 16 vCPUs (AMD EPYC, Intel Xeon).", "r²SCAN relaxation of the stack in our DFT code, 10 runs (247 atoms): 175 to 383 s each on 16 vCPUs (AMD EPYC, Intel Xeon)."]}